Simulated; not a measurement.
{"material": "amorphous Ta₀.₇Al₀.₃O₂.₂ on GaN", "family": "amorphous insulators on GaN and silicon carbide", "design": {"channel": "GaN", "host": "Ta", "guest": "Al", "share": 0.3, "nitrogen": 0}, "what": "one periodic stack of amorphous Ta₀.₇Al₀.₃O₂.₂ and GaN(0001), with two interfaces", "formula": "Al10Ga120Ta24H18N120O84", "method": "Quenched from the melt with the learned potential PET-MAD, and partly relaxed in r²SCAN with the channel's inner planes held. The barriers use this stack's line-up, HSE06 edges for the channel, and dielectric-dependent PBE0 edges for the vibrating glass. The channel is two mirrored halves, whose backs are capped with hydrogen and face each other across a gap.", "check_against_measurements": {"summary": "Barriers for holes were compared with 18 photoemission values from three groups, mostly of simple oxides on GaN. A change of insulator within one group's values was 0.63 eV off, against 1.03 eV for predicting no change, but among the metal oxides alone it was hardly better than predicting no change. Barriers for electrons failed the same check (1.6 eV off, no better than no change), and oxynitrides, the interface's own dipole and the other properties are unchecked.", "properties": {"barrier for holes": {"bar": "missed, with an error in a change of 0.63 eV, where 0.5 was allowed and predicting no change gives 1.03", "least_change_taken_as_resolved": "0.65 eV"}}, "failed": {"barrier for electrons": "an error in a change of 1.63 eV, against a bar of 0.50 and 1.60 for predicting no change"}}, "known_limit": "Against 12 measured cases on GaN and SiC, ten of this method's conduction edges were within about 0.8 eV, as often high as low. MgO's was about 3 eV too low, and that of an oxide of Al and Ti 1.5 eV too high. So a change in the barrier for electrons between insulators was no better than predicting none.", "caveats": ["By our own rule, a cell is partly crystallised if its cations' strongest Bragg peak is over half a perfect crystal's. Glassy ones have 0.15 to 0.4 of it, and some lie between.", "The hybrid's gaps of these glasses can miss those of real films by about 2 eV either way. Silica's is 9.9 eV against a measured 8.9 (Afanas'ev and Stesmans, 2000), and MgO's barriers on GaN are 2.3 eV for holes and 0.1 for electrons, against a measured 1.2 and 2.8 (Supardan and colleagues, 2019)."], "against_photoemission": "This very pair wasn't compared. In the check's Ta₂O₅ on GaN, the insulator's conduction edge over the channel's valence edge is 0.78 eV above one group's measured value, and the barrier for holes is 0.44 eV above one group's measured value. This design may miss by another amount.", "quench_ps": 13.8, "partly_crystallised": false, "strongest_bragg_peak_of_the_cations": 0.319, "barriers_ev": {"electrons": 1.756, "holes": 1.171}, "r2scan_gap_at_one_k_point_ev": 2.344, "largest_force_left_ev_angstrom": 0.041, "structure_from_learned_potential": {"lattice_angstrom": [[9.567, 5.524, 0.0], [-9.567, 5.524, 0.0], [0.0, 0.0, 46.652]], "sites_fractional": [["Ga", 0.9904, 0.491, 0.6023], ["Ga", 0.1654, 0.8338, 0.6004], ["Ga", 0.992, 0.9943, 0.6002], ["Ga", 0.166, 0.334, 0.6011], ["Ga", 0.3312, 0.6629, 0.6016], ["Ga", 0.3346, 0.1661, 0.6023], ["Ga", 0.4947, 0.4966, 0.6014], ["Ga", 0.6608, 0.8318, 0.6014], ["Ga", 0.495, 0.9972, 0.6019], ["Ga", 0.6609, 0.3331, 0.5979], ["Ga", 0.8287, 0.6639, 0.5973], ["Ga", 0.832, 0.164, 0.6017], ["N", 0.1608, 0.6617, 0.5897], ["N", 0.3313, 0.9998, 0.5873], ["N", 0.1636, 0.1626, 0.5895], ["N", 0.3314, 0.4994, 0.5866], ["N", 0.4948, 0.8318, 0.5874], ["N", 0.4925, 0.3312, 0.5861], ["N", 0.661, 0.665, 0.5878], ["N", 0.828, 0.9967, 0.5868], ["N", 0.664, 0.1642, 0.5886], ["N", 0.8313, 0.4982, 0.5857], ["N", 0.998, 0.8314, 0.5865], ["N", 0.9974, 0.3301, 0.5878], ["Ga", 0.166, 0.6656, 0.5465], ["Ga", 0.3337, 0.0007, 0.5457], ["Ga", 0.167, 0.1664, 0.5465], ["Ga", 0.3334, 0.5002, 0.5455], ["Ga", 0.4993, 0.8332, 0.5459], ["Ga", 0.4983, 0.3332, 0.5451], ["Ga", 0.6649, 0.6664, 0.5456], ["Ga", 0.8324, 0.9995, 0.5455], ["Ga", 0.6664, 0.1655, 0.546], ["Ga", 0.8339, 0.4997, 0.5447], ["Ga", 0.0004, 0.8337, 0.545], ["Ga", 0.9998, 0.3329, 0.546], ["N", 0.0, 0.5, 0.532], ["N", 0.1667, 0.8333, 0.532], ["N", 0.0, 0.0, 0.532], ["N", 0.1667, 0.3333, 0.532], ["N", 0.3333, 0.6667, 0.532], ["N", 0.3333, 0.1667, 0.532], ["N", 0.5, 0.5, 0.532], ["N", 0.6667, 0.8333, 0.532], ["N", 0.5, 0.0, 0.532], ["N", 0.6667, 0.3333, 0.532], ["N", 0.8333, 0.6667, 0.532], ["N", 0.8333, 0.1667, 0.532], ["Ga", 0.0, 0.5, 0.4901], ["Ga", 0.1667, 0.8333, 0.4901], ["Ga", 0.0, 0.0, 0.4901], ["Ga", 0.1667, 0.3333, 0.4901], ["Ga", 0.3333, 0.6667, 0.4901], ["Ga", 0.3333, 0.1667, 0.4901], ["Ga", 0.5, 0.5, 0.4901], ["Ga", 0.6667, 0.8333, 0.4901], ["Ga", 0.5, 0.0, 0.4901], ["Ga", 0.6667, 0.3333, 0.4901], ["Ga", 0.8333, 0.6667, 0.4901], ["Ga", 0.8333, 0.1667, 0.4901], ["N", 0.1667, 0.6667, 0.4764], ["N", 0.3333, 1.0, 0.4764], ["N", 0.1667, 0.1667, 0.4764], ["N", 0.3333, 0.5, 0.4764], ["N", 0.5, 0.8333, 0.4764], ["N", 0.5, 0.3333, 0.4764], ["N", 0.6667, 0.6667, 0.4764], ["N", 0.8333, 1.0, 0.4764], ["N", 0.6667, 0.1667, 0.4764], ["N", 0.8333, 0.5, 0.4764], ["N", 0.0, 0.8333, 0.4764], ["N", 1.0, 0.3333, 0.4764], ["Ga", 0.1667, 0.6667, 0.4344], ["Ga", 0.3333, 1.0, 0.4344], ["Ga", 0.1667, 0.1667, 0.4344], ["Ga", 0.3333, 0.5, 0.4344], ["Ga", 0.5, 0.8333, 0.4344], ["Ga", 0.5, 0.3333, 0.4344], ["Ga", 0.6667, 0.6667, 0.4344], ["Ga", 0.8333, 1.0, 0.4344], ["Ga", 0.6667, 0.1667, 0.4344], ["Ga", 0.8333, 0.5, 0.4344], ["Ga", 0.0, 0.8333, 0.4344], ["Ga", 1.0, 0.3333, 0.4344], ["N", 0.0, 0.5, 0.4207], ["N", 0.1667, 0.8333, 0.4207], ["N", 0.0, 0.0, 0.4207], ["N", 0.1667, 0.3333, 0.4207], ["N", 0.3333, 0.6667, 0.4207], ["N", 0.3333, 0.1667, 0.4207], ["N", 0.5, 0.5, 0.4207], ["N", 0.6667, 0.8333, 0.4207], ["N", 0.5, 0.0, 0.4207], ["N", 0.6667, 0.3333, 0.4207], ["N", 0.8333, 0.6667, 0.4207], ["N", 0.8333, 0.1667, 0.4207], ["Ga", 0.0, 0.5, 0.3787], ["Ga", 0.1667, 0.8333, 0.3787], ["Ga", 0.0, 0.0, 0.3787], ["Ga", 0.1667, 0.3333, 0.3787], ["Ga", 0.3333, 0.6667, 0.3787], ["Ga", 0.3333, 0.1667, 0.3787], ["Ga", 0.5, 0.5, 0.3787], ["Ga", 0.6667, 0.8333, 0.3787], ["Ga", 0.5, 0.0, 0.3787], ["Ga", 0.6667, 0.3333, 0.3787], ["Ga", 0.8333, 0.6667, 0.3787], ["Ga", 0.8333, 0.1667, 0.3787], ["N", 0.1667, 0.6667, 0.365], ["N", 0.3333, 1.0, 0.365], ["N", 0.1667, 0.1667, 0.365], ["N", 0.3333, 0.5, 0.365], ["N", 0.5, 0.8333, 0.365], ["N", 0.5, 0.3333, 0.365], ["N", 0.6667, 0.6667, 0.365], ["N", 0.8333, 1.0, 0.365], ["N", 0.6667, 0.1667, 0.365], ["N", 0.8333, 0.5, 0.365], ["N", 0.0, 0.8333, 0.365], ["N", 1.0, 0.3333, 0.365], ["H", 0.3333, 1.0, 0.3432], ["H", 0.1667, 0.1667, 0.3432], ["H", 0.3333, 0.5, 0.3432], ["H", 0.5, 0.8333, 0.3432], ["H", 0.6667, 0.6667, 0.3432], ["H", 0.6667, 0.1667, 0.3432], ["H", 0.8333, 0.5, 0.3432], ["H", 0.0, 0.8333, 0.3432], ["H", 1.0, 0.3333, 0.3432], ["Ga", 0.0037, 0.5032, 0.0017], ["Ga", 0.1642, 0.8358, 0.0005], ["Ga", 0.0004, 0.0046, 0.0013], ["Ga", 0.1729, 0.3436, 0.0001], ["Ga", 0.3427, 0.6763, 0.0021], ["Ga", 0.3322, 0.1714, 0.9963], ["Ga", 0.5022, 0.5085, 0.0001], ["Ga", 0.6766, 0.8541, 0.9956], ["Ga", 0.5047, 0.0073, 0.0007], ["Ga", 0.6726, 0.3377, 0.0004], ["Ga", 0.8288, 0.6673, 0.0017], ["Ga", 0.8425, 0.1794, 0.0021], ["N", 0.1715, 0.6736, 0.0136], ["N", 0.3321, 0.0055, 0.012], ["N", 0.171, 0.1734, 0.0126], ["N", 0.3382, 0.5063, 0.015], ["N", 0.5097, 0.8457, 0.0141], ["N", 0.4996, 0.3354, 0.0118], ["N", 0.6673, 0.6789, 0.0126], ["N", 0.8398, 0.0105, 0.0149], ["N", 0.6719, 0.1731, 0.0144], ["N", 0.8364, 0.5032, 0.0151], ["N", 0.998, 0.8358, 0.0143], ["N", 0.0096, 0.3438, 0.0157], ["Ga", 0.1674, 0.6675, 0.0558], ["Ga", 0.3332, 0.0013, 0.0549], ["Ga", 0.1679, 0.1679, 0.055], ["Ga", 0.3339, 0.5003, 0.0561], ["Ga", 0.503, 0.8356, 0.0555], ["Ga", 0.4993, 0.3331, 0.0547], ["Ga", 0.6664, 0.6693, 0.0549], ["Ga", 0.8333, 0.0003, 0.0558], ["Ga", 0.6677, 0.1676, 0.0559], ["Ga", 0.8336, 0.4999, 0.0563], ["Ga", 0.9995, 0.8336, 0.056], ["Ga", 0.0015, 0.3345, 0.0566], ["N", 0.0, 0.5, 0.0694], ["N", 0.1667, 0.8333, 0.0694], ["N", 0.0, 0.0, 0.0694], ["N", 0.1667, 0.3333, 0.0694], ["N", 0.3333, 0.6667, 0.0694], ["N", 0.3333, 0.1667, 0.0694], ["N", 0.5, 0.5, 0.0694], ["N", 0.6667, 0.8333, 0.0694], ["N", 0.5, 0.0, 0.0694], ["N", 0.6667, 0.3333, 0.0694], ["N", 0.8333, 0.6667, 0.0694], ["N", 0.8333, 0.1667, 0.0694], ["Ga", 0.0, 0.5, 0.1113], ["Ga", 0.1667, 0.8333, 0.1113], ["Ga", 0.0, 0.0, 0.1113], ["Ga", 0.1667, 0.3333, 0.1113], ["Ga", 0.3333, 0.6667, 0.1113], ["Ga", 0.3333, 0.1667, 0.1113], ["Ga", 0.5, 0.5, 0.1113], ["Ga", 0.6667, 0.8333, 0.1113], ["Ga", 0.5, 0.0, 0.1113], ["Ga", 0.6667, 0.3333, 0.1113], ["Ga", 0.8333, 0.6667, 0.1113], ["Ga", 0.8333, 0.1667, 0.1113], ["N", 0.1667, 0.6667, 0.1251], ["N", 0.3333, 1.0, 0.1251], ["N", 0.1667, 0.1667, 0.1251], ["N", 0.3333, 0.5, 0.1251], ["N", 0.5, 0.8333, 0.1251], ["N", 0.5, 0.3333, 0.1251], ["N", 0.6667, 0.6667, 0.1251], ["N", 0.8333, 1.0, 0.1251], ["N", 0.6667, 0.1667, 0.1251], ["N", 0.8333, 0.5, 0.1251], ["N", 0.0, 0.8333, 0.1251], ["N", 1.0, 0.3333, 0.1251], ["Ga", 0.1667, 0.6667, 0.167], ["Ga", 0.3333, 1.0, 0.167], ["Ga", 0.1667, 0.1667, 0.167], ["Ga", 0.3333, 0.5, 0.167], ["Ga", 0.5, 0.8333, 0.167], ["Ga", 0.5, 0.3333, 0.167], ["Ga", 0.6667, 0.6667, 0.167], ["Ga", 0.8333, 1.0, 0.167], ["Ga", 0.6667, 0.1667, 0.167], ["Ga", 0.8333, 0.5, 0.167], ["Ga", 0.0, 0.8333, 0.167], ["Ga", 1.0, 0.3333, 0.167], ["N", 0.0, 0.5, 0.1807], ["N", 0.1667, 0.8333, 0.1807], ["N", 0.0, 0.0, 0.1807], ["N", 0.1667, 0.3333, 0.1807], ["N", 0.3333, 0.6667, 0.1807], ["N", 0.3333, 0.1667, 0.1807], ["N", 0.5, 0.5, 0.1807], ["N", 0.6667, 0.8333, 0.1807], ["N", 0.5, 0.0, 0.1807], ["N", 0.6667, 0.3333, 0.1807], ["N", 0.8333, 0.6667, 0.1807], ["N", 0.8333, 0.1667, 0.1807], ["Ga", 0.0, 0.5, 0.2227], ["Ga", 0.1667, 0.8333, 0.2227], ["Ga", 0.0, 0.0, 0.2227], ["Ga", 0.1667, 0.3333, 0.2227], ["Ga", 0.3333, 0.6667, 0.2227], ["Ga", 0.3333, 0.1667, 0.2227], ["Ga", 0.5, 0.5, 0.2227], ["Ga", 0.6667, 0.8333, 0.2227], ["Ga", 0.5, 0.0, 0.2227], ["Ga", 0.6667, 0.3333, 0.2227], ["Ga", 0.8333, 0.6667, 0.2227], ["Ga", 0.8333, 0.1667, 0.2227], ["N", 0.1667, 0.6667, 0.2364], ["N", 0.3333, 1.0, 0.2364], ["N", 0.1667, 0.1667, 0.2364], ["N", 0.3333, 0.5, 0.2364], ["N", 0.5, 0.8333, 0.2364], ["N", 0.5, 0.3333, 0.2364], ["N", 0.6667, 0.6667, 0.2364], ["N", 0.8333, 1.0, 0.2364], ["N", 0.6667, 0.1667, 0.2364], ["N", 0.8333, 0.5, 0.2364], ["N", 0.0, 0.8333, 0.2364], ["N", 1.0, 0.3333, 0.2364], ["H", 0.3333, 1.0, 0.2583], ["H", 0.1667, 0.1667, 0.2583], ["H", 0.3333, 0.5, 0.2583], ["H", 0.5, 0.8333, 0.2583], ["H", 0.6667, 0.6667, 0.2583], ["H", 0.6667, 0.1667, 0.2583], ["H", 0.8333, 0.5, 0.2583], ["H", 0.0, 0.8333, 0.2583], ["H", 1.0, 0.3333, 0.2583], ["O", 0.6498, 0.3708, 0.6354], ["O", 0.3766, 0.1736, 0.642], ["O", 0.9252, 0.0163, 0.7487], ["Ta", 0.8669, 0.0221, 0.8466], ["O", 0.1524, 0.2744, 0.7759], ["Ta", 0.9532, 0.169, 0.7746], ["O", 0.815, 0.6212, 0.9632], ["O", 0.717, 0.1733, 0.9124], ["Al", 0.6484, 0.4824, 0.944], ["O", 0.528, 0.7846, 0.7748], ["O", 0.3934, 0.6926, 0.9649], ["O", 0.3977, 0.8273, 0.8657], ["Ta", 0.3941, 0.5805, 0.9353], ["O", 0.8972, 0.2205, 0.9643], ["Al", 0.3706, 0.2591, 0.7173], ["O", 0.1177, 0.5328, 0.7757], ["Al", 0.9776, 0.6501, 0.9495], ["O", 0.1257, 0.7116, 0.874], ["Ta", 0.1062, 0.7342, 0.7574], ["O", 0.2946, 0.7755, 0.7571], ["Ta", 0.829, 0.0043, 0.6659], ["O", 0.1651, 0.8368, 0.7964], ["O", 0.9261, 0.0567, 0.8071], ["O", 0.6502, 0.8466, 0.6408], ["O", 0.9699, 0.1054, 0.6919], ["O", 0.1145, 0.8211, 0.9609], ["O", 0.7686, 0.8809, 0.8756], ["Ta", 0.0256, 0.9979, 0.7195], ["O", 0.844, 0.1385, 0.6405], ["O", 0.2911, 0.1442, 0.9534], ["O", 0.9348, 0.626, 0.9142], ["O", 0.1633, 0.8671, 0.6397], ["O", 0.9462, 0.9472, 0.6391], ["O", 0.0312, 0.0215, 0.8543], ["Ta", 0.4927, 0.8246, 0.6683], ["Ta", 0.5703, 0.1671, 0.9324], ["Ta", 0.0483, 0.3781, 0.9356], ["O", 0.4539, 0.663, 0.6877], ["O", 0.729, 0.9273, 0.9595], ["O", 0.9568, 0.6535, 0.6819], ["Al", 0.5058, 0.3482, 0.6604], ["O", 0.1134, 0.9522, 0.9085], ["O", 0.387, 0.3679, 0.6872], ["O", 0.7773, 0.3815, 0.8675], ["O", 0.8779, 0.1817, 0.8605], ["O", 0.2994, 0.5345, 0.7413], ["Ta", 0.3357, 0.6352, 0.777], ["Ta", 0.1147, 0.4645, 0.729], ["O", 0.4279, 0.053, 0.9061], ["Al", 0.1615, 0.0316, 0.876], ["O", 0.4213, 0.3187, 0.7526], ["Ta", 0.2946, 0.0099, 0.8097], ["O", 0.1926, 0.1554, 0.7238], ["O", 0.5288, 0.3162, 0.922], ["Al", 0.8313, 0.2702, 0.8847], ["Al", 0.8867, 0.0681, 0.9472], ["O", 0.4628, 0.9712, 0.6412], ["O", 0.4564, 0.0036, 0.7974], ["Ta", 0.6664, 0.6884, 0.8842], ["O", 0.4594, 0.2424, 0.8101], ["O", 0.3634, 0.8707, 0.6872], ["Ta", 0.3581, 0.3988, 0.8655], ["Ta", 0.3339, 0.3103, 0.7878], ["O", 0.2199, 0.0969, 0.7893], ["Ta", 0.3229, 0.4848, 0.6667], ["O", 0.1687, 0.4473, 0.6912], ["Ta", 0.8141, 0.4987, 0.6602], ["O", 0.1953, 0.3673, 0.6393], ["O", 0.924, 0.2969, 0.7985], ["O", 0.564, 0.1249, 0.8517], ["O", 0.675, 0.9389, 0.8271], ["O", 0.2764, 0.207, 0.8857], ["O", 0.4783, 0.4776, 0.6409], ["O", 0.2165, 0.5401, 0.9209], ["O", 0.5287, 0.7055, 0.9104], ["O", 0.5199, 0.5898, 0.8589], ["Al", 0.4219, 0.9936, 0.8716], ["O", 0.3026, 0.6844, 0.8155], ["O", 0.0055, 0.0113, 0.9609], ["O", 0.9944, 0.1975, 0.9201], ["O", 0.7357, 0.0796, 0.771], ["O", 0.7529, 0.4027, 0.8113], ["O", 0.9694, 0.417, 0.9012], ["O", 0.8229, 0.6587, 0.8646], ["O", 0.6829, 0.5884, 0.9136], ["O", 0.6604, 0.4197, 0.6848], ["O", 0.9281, 0.4461, 0.6403], ["O", 0.4191, 0.1516, 0.6957], ["O", 0.5234, 0.3726, 0.8614], ["O", 0.8399, 0.6609, 0.6375], ["Ta", 0.6066, 0.301, 0.8385], ["Ta", 0.9288, 0.5804, 0.8769], ["O", 0.97, 0.2922, 0.7401], ["O", 0.1483, 0.9597, 0.6853], ["O", 0.008, 0.5123, 0.9611], ["O", 0.0654, 0.8589, 0.7381], ["O", 0.8759, 0.8514, 0.6896], ["Ta", 0.3329, 0.0073, 0.6688], ["Al", 0.1316, 0.9781, 0.9441], ["Al", 0.3492, 0.2571, 0.9211], ["O", 0.3925, 0.5056, 0.7907], ["O", 0.2545, 0.5031, 0.8651], ["O", 0.6621, 0.957, 0.6873], ["O", 0.0289, 0.542, 0.8371], ["O", 0.2772, 0.9985, 0.8518], ["O", 0.6721, 0.3411, 0.9608], ["Ta", 0.9445, 0.473, 0.8016], ["O", 0.5147, 0.0433, 0.9624], ["O", 0.5087, 0.5071, 0.9599], ["O", 0.2863, 0.3149, 0.8313], ["O", 0.3631, 0.4179, 0.9109], ["Ta", 0.9894, 0.8185, 0.6635], ["Ta", 0.5974, 0.9545, 0.7936], ["Ta", 0.245, 0.6593, 0.8539], ["O", 0.9357, 0.6079, 0.7769], ["O", 0.0628, 0.6002, 0.7257], ["O", 0.1964, 0.3864, 0.9613], ["O", 0.3553, 0.659, 0.641]]}, "structure_after_r2scan": {"lattice_angstrom": [[9.567, 5.524, 0.0], [-9.567, 5.524, 0.0], [0.0, 0.0, 46.652]], "sites_fractional": [["Ga", 0.9921, 0.4896, 0.6022], ["Ga", 0.1678, 0.8328, 0.6002], ["Ga", 0.9942, 0.9932, 0.6003], ["Ga", 0.1682, 0.3329, 0.6014], ["Ga", 0.3337, 0.6618, 0.602], ["Ga", 0.337, 0.1649, 0.6026], ["Ga", 0.4967, 0.4955, 0.6017], ["Ga", 0.6633, 0.831, 0.6016], ["Ga", 0.4974, 0.9959, 0.6021], ["Ga", 0.6632, 0.3319, 0.5982], ["Ga", 0.8303, 0.6622, 0.5976], ["Ga", 0.8346, 0.1632, 0.6023], ["N", 0.1631, 0.6605, 0.5897], ["N", 0.3339, 0.9991, 0.5873], ["N", 0.1659, 0.1617, 0.5896], ["N", 0.3337, 0.4986, 0.5868], ["N", 0.497, 0.8306, 0.5876], ["N", 0.4948, 0.3303, 0.5863], ["N", 0.6631, 0.6641, 0.5879], ["N", 0.8302, 0.996, 0.587], ["N", 0.6665, 0.1631, 0.5888], ["N", 0.833, 0.4972, 0.5857], ["N", 0.9996, 0.8299, 0.5866], ["N", 0.9995, 0.3288, 0.5879], ["Ga", 0.1662, 0.6653, 0.5466], ["Ga", 0.3341, 0.0008, 0.5458], ["Ga", 0.1673, 0.1664, 0.5466], ["Ga", 0.3337, 0.5002, 0.5457], ["Ga", 0.4995, 0.833, 0.546], ["Ga", 0.4985, 0.3331, 0.5453], ["Ga", 0.6651, 0.6663, 0.5458], ["Ga", 0.8326, 0.9995, 0.5457], ["Ga", 0.6667, 0.1654, 0.5462], ["Ga", 0.834, 0.4997, 0.5448], ["Ga", 0.0004, 0.8334, 0.5451], ["Ga", 0.9999, 0.3326, 0.5461], ["N", 0.0, 0.5, 0.532], ["N", 0.1667, 0.8333, 0.532], ["N", 0.0, 0.0, 0.532], ["N", 0.1667, 0.3333, 0.532], ["N", 0.3333, 0.6667, 0.532], ["N", 0.3333, 0.1667, 0.532], ["N", 0.5, 0.5, 0.532], ["N", 0.6667, 0.8333, 0.532], ["N", 0.5, 0.0, 0.532], ["N", 0.6667, 0.3333, 0.532], ["N", 0.8333, 0.6667, 0.532], ["N", 0.8333, 0.1667, 0.532], ["Ga", 0.0, 0.5, 0.4901], ["Ga", 0.1667, 0.8333, 0.4901], ["Ga", 0.0, 0.0, 0.4901], ["Ga", 0.1667, 0.3333, 0.4901], ["Ga", 0.3333, 0.6667, 0.4901], ["Ga", 0.3333, 0.1667, 0.4901], ["Ga", 0.5, 0.5, 0.4901], ["Ga", 0.6667, 0.8333, 0.4901], ["Ga", 0.5, 0.0, 0.4901], ["Ga", 0.6667, 0.3333, 0.4901], ["Ga", 0.8333, 0.6667, 0.4901], ["Ga", 0.8333, 0.1667, 0.4901], ["N", 0.1667, 0.6667, 0.4764], ["N", 0.3333, 1.0, 0.4764], ["N", 0.1667, 0.1667, 0.4764], ["N", 0.3333, 0.5, 0.4764], ["N", 0.5, 0.8333, 0.4764], ["N", 0.5, 0.3333, 0.4764], ["N", 0.6667, 0.6667, 0.4764], ["N", 0.8333, 1.0, 0.4764], ["N", 0.6667, 0.1667, 0.4764], ["N", 0.8333, 0.5, 0.4764], ["N", 0.0, 0.8333, 0.4764], ["N", 1.0, 0.3333, 0.4764], ["Ga", 0.1667, 0.6667, 0.4344], ["Ga", 0.3333, 1.0, 0.4344], ["Ga", 0.1667, 0.1667, 0.4344], ["Ga", 0.3333, 0.5, 0.4344], ["Ga", 0.5, 0.8333, 0.4344], ["Ga", 0.5, 0.3333, 0.4344], ["Ga", 0.6667, 0.6667, 0.4344], ["Ga", 0.8333, 1.0, 0.4344], ["Ga", 0.6667, 0.1667, 0.4344], ["Ga", 0.8333, 0.5, 0.4344], ["Ga", 0.0, 0.8333, 0.4344], ["Ga", 1.0, 0.3333, 0.4344], ["N", 0.0, 0.5, 0.4207], ["N", 0.1667, 0.8333, 0.4207], ["N", 0.0, 0.0, 0.4207], ["N", 0.1667, 0.3333, 0.4207], ["N", 0.3333, 0.6667, 0.4207], ["N", 0.3333, 0.1667, 0.4207], ["N", 0.5, 0.5, 0.4207], ["N", 0.6667, 0.8333, 0.4207], ["N", 0.5, 0.0, 0.4207], ["N", 0.6667, 0.3333, 0.4207], ["N", 0.8333, 0.6667, 0.4207], ["N", 0.8333, 0.1667, 0.4207], ["Ga", 0.0, 0.5, 0.3787], ["Ga", 0.1667, 0.8333, 0.3787], ["Ga", 0.0, 0.0, 0.3787], ["Ga", 0.1667, 0.3333, 0.3787], ["Ga", 0.3333, 0.6667, 0.3787], ["Ga", 0.3333, 0.1667, 0.3787], ["Ga", 0.5, 0.5, 0.3787], ["Ga", 0.6667, 0.8333, 0.3787], ["Ga", 0.5, 0.0, 0.3787], ["Ga", 0.6667, 0.3333, 0.3787], ["Ga", 0.8333, 0.6667, 0.3787], ["Ga", 0.8333, 0.1667, 0.3787], ["N", 0.1667, 0.6667, 0.365], ["N", 0.3333, 1.0, 0.365], ["N", 0.1667, 0.1667, 0.365], ["N", 0.3333, 0.5, 0.365], ["N", 0.5, 0.8333, 0.365], ["N", 0.5, 0.3333, 0.365], ["N", 0.6667, 0.6667, 0.365], ["N", 0.8333, 1.0, 0.365], ["N", 0.6667, 0.1667, 0.365], ["N", 0.8333, 0.5, 0.365], ["N", 0.0, 0.8333, 0.365], ["N", 1.0, 0.3333, 0.365], ["H", 0.3333, 1.0, 0.3432], ["H", 0.1667, 0.1667, 0.3432], ["H", 0.3333, 0.5, 0.3432], ["H", 0.5, 0.8333, 0.3432], ["H", 0.6667, 0.6667, 0.3432], ["H", 0.6667, 0.1667, 0.3432], ["H", 0.8333, 0.5, 0.3432], ["H", 0.0, 0.8333, 0.3432], ["H", 1.0, 0.3333, 0.3432], ["Ga", 0.0015, 0.4995, 0.0017], ["Ga", 0.1614, 0.8311, 0.0006], ["Ga", 0.9977, 0.0011, 0.0013], ["Ga", 0.1707, 0.3398, 0.0004], ["Ga", 0.3418, 0.6722, 0.0016], ["Ga", 0.3292, 0.1664, 0.9966], ["Ga", 0.5, 0.5041, 0.9998], ["Ga", 0.6731, 0.8493, 0.9956], ["Ga", 0.5019, 0.0036, 0.0012], ["Ga", 0.6708, 0.3338, 0.0002], ["Ga", 0.8267, 0.6637, 0.0012], ["Ga", 0.8401, 0.1755, 0.0024], ["N", 0.1705, 0.6697, 0.0133], ["N", 0.3291, 0.0013, 0.0123], ["N", 0.1688, 0.1698, 0.0127], ["N", 0.3366, 0.5026, 0.0149], ["N", 0.507, 0.8416, 0.0141], ["N", 0.4981, 0.3317, 0.0119], ["N", 0.6652, 0.6749, 0.0124], ["N", 0.8373, 0.0068, 0.0149], ["N", 0.6698, 0.1697, 0.0145], ["N", 0.8349, 0.5001, 0.015], ["N", 0.9956, 0.8324, 0.0143], ["N", 0.0076, 0.3406, 0.0157], ["Ga", 0.1674, 0.6671, 0.0556], ["Ga", 0.3326, 0.0008, 0.055], ["Ga", 0.1675, 0.1674, 0.0551], ["Ga", 0.3338, 0.5, 0.056], ["Ga", 0.5025, 0.8349, 0.0554], ["Ga", 0.499, 0.3326, 0.0547], ["Ga", 0.6661, 0.6688, 0.0547], ["Ga", 0.833, 0.9999, 0.0558], ["Ga", 0.6673, 0.1673, 0.056], ["Ga", 0.8334, 0.4997, 0.0562], ["Ga", 0.9989, 0.8331, 0.0559], ["Ga", 0.0013, 0.3343, 0.0566], ["N", 0.0, 0.5, 0.0694], ["N", 0.1667, 0.8333, 0.0694], ["N", 0.0, 0.0, 0.0694], ["N", 0.1667, 0.3333, 0.0694], ["N", 0.3333, 0.6667, 0.0694], ["N", 0.3333, 0.1667, 0.0694], ["N", 0.5, 0.5, 0.0694], ["N", 0.6667, 0.8333, 0.0694], ["N", 0.5, 0.0, 0.0694], ["N", 0.6667, 0.3333, 0.0694], ["N", 0.8333, 0.6667, 0.0694], ["N", 0.8333, 0.1667, 0.0694], ["Ga", 0.0, 0.5, 0.1113], ["Ga", 0.1667, 0.8333, 0.1113], ["Ga", 0.0, 0.0, 0.1113], ["Ga", 0.1667, 0.3333, 0.1113], ["Ga", 0.3333, 0.6667, 0.1113], ["Ga", 0.3333, 0.1667, 0.1113], ["Ga", 0.5, 0.5, 0.1113], ["Ga", 0.6667, 0.8333, 0.1113], ["Ga", 0.5, 0.0, 0.1113], ["Ga", 0.6667, 0.3333, 0.1113], ["Ga", 0.8333, 0.6667, 0.1113], ["Ga", 0.8333, 0.1667, 0.1113], ["N", 0.1667, 0.6667, 0.1251], ["N", 0.3333, 1.0, 0.1251], ["N", 0.1667, 0.1667, 0.1251], ["N", 0.3333, 0.5, 0.1251], ["N", 0.5, 0.8333, 0.1251], ["N", 0.5, 0.3333, 0.1251], ["N", 0.6667, 0.6667, 0.1251], ["N", 0.8333, 1.0, 0.1251], ["N", 0.6667, 0.1667, 0.1251], ["N", 0.8333, 0.5, 0.1251], ["N", 0.0, 0.8333, 0.1251], ["N", 1.0, 0.3333, 0.1251], ["Ga", 0.1667, 0.6667, 0.167], ["Ga", 0.3333, 1.0, 0.167], ["Ga", 0.1667, 0.1667, 0.167], ["Ga", 0.3333, 0.5, 0.167], ["Ga", 0.5, 0.8333, 0.167], ["Ga", 0.5, 0.3333, 0.167], ["Ga", 0.6667, 0.6667, 0.167], ["Ga", 0.8333, 1.0, 0.167], ["Ga", 0.6667, 0.1667, 0.167], ["Ga", 0.8333, 0.5, 0.167], ["Ga", 0.0, 0.8333, 0.167], ["Ga", 1.0, 0.3333, 0.167], ["N", 0.0, 0.5, 0.1807], ["N", 0.1667, 0.8333, 0.1807], ["N", 0.0, 0.0, 0.1807], ["N", 0.1667, 0.3333, 0.1807], ["N", 0.3333, 0.6667, 0.1807], ["N", 0.3333, 0.1667, 0.1807], ["N", 0.5, 0.5, 0.1807], ["N", 0.6667, 0.8333, 0.1807], ["N", 0.5, 0.0, 0.1807], ["N", 0.6667, 0.3333, 0.1807], ["N", 0.8333, 0.6667, 0.1807], ["N", 0.8333, 0.1667, 0.1807], ["Ga", 0.0, 0.5, 0.2227], ["Ga", 0.1667, 0.8333, 0.2227], ["Ga", 0.0, 0.0, 0.2227], ["Ga", 0.1667, 0.3333, 0.2227], ["Ga", 0.3333, 0.6667, 0.2227], ["Ga", 0.3333, 0.1667, 0.2227], ["Ga", 0.5, 0.5, 0.2227], ["Ga", 0.6667, 0.8333, 0.2227], ["Ga", 0.5, 0.0, 0.2227], ["Ga", 0.6667, 0.3333, 0.2227], ["Ga", 0.8333, 0.6667, 0.2227], ["Ga", 0.8333, 0.1667, 0.2227], ["N", 0.1667, 0.6667, 0.2364], ["N", 0.3333, 1.0, 0.2364], ["N", 0.1667, 0.1667, 0.2364], ["N", 0.3333, 0.5, 0.2364], ["N", 0.5, 0.8333, 0.2364], ["N", 0.5, 0.3333, 0.2364], ["N", 0.6667, 0.6667, 0.2364], ["N", 0.8333, 1.0, 0.2364], ["N", 0.6667, 0.1667, 0.2364], ["N", 0.8333, 0.5, 0.2364], ["N", 0.0, 0.8333, 0.2364], ["N", 1.0, 0.3333, 0.2364], ["H", 0.3333, 1.0, 0.2583], ["H", 0.1667, 0.1667, 0.2583], ["H", 0.3333, 0.5, 0.2583], ["H", 0.5, 0.8333, 0.2583], ["H", 0.6667, 0.6667, 0.2583], ["H", 0.6667, 0.1667, 0.2583], ["H", 0.8333, 0.5, 0.2583], ["H", 0.0, 0.8333, 0.2583], ["H", 1.0, 0.3333, 0.2583], ["O", 0.6533, 0.3659, 0.6359], ["O", 0.3799, 0.1713, 0.6422], ["O", 0.9275, 0.9997, 0.7487], ["Ta", 0.859, 0.0014, 0.846], ["O", 0.1462, 0.2547, 0.7766], ["Ta", 0.9466, 0.151, 0.7736], ["O", 0.8087, 0.6117, 0.963], ["O", 0.7129, 0.1589, 0.9131], ["Al", 0.641, 0.4677, 0.9439], ["O", 0.5211, 0.7574, 0.7751], ["O", 0.3953, 0.6809, 0.9647], ["O", 0.3855, 0.8039, 0.8665], ["Ta", 0.3896, 0.5672, 0.9347], ["O", 0.8933, 0.2129, 0.9646], ["Al", 0.3742, 0.2551, 0.7175], ["O", 0.1125, 0.5115, 0.7754], ["Al", 0.9706, 0.6404, 0.9489], ["O", 0.1142, 0.6937, 0.8723], ["Ta", 0.1055, 0.7197, 0.7577], ["O", 0.2909, 0.7544, 0.7571], ["Ta", 0.8353, 0.0011, 0.6661], ["O", 0.1635, 0.8197, 0.7965], ["O", 0.9222, 0.0444, 0.8069], ["O", 0.6547, 0.8431, 0.641], ["O", 0.9768, 0.0989, 0.692], ["O", 0.1061, 0.8105, 0.9612], ["O", 0.7586, 0.8555, 0.8743], ["Ta", 0.0322, 0.9881, 0.7195], ["O", 0.8491, 0.1358, 0.6409], ["O", 0.2813, 0.1306, 0.9538], ["O", 0.9297, 0.614, 0.9136], ["O", 0.1687, 0.865, 0.6395], ["O", 0.9503, 0.9437, 0.639], ["O", 0.0215, 0.9975, 0.8542], ["Ta", 0.4987, 0.8219, 0.6687], ["Ta", 0.5632, 0.1518, 0.9321], ["Ta", 0.044, 0.3694, 0.9359], ["O", 0.4589, 0.6595, 0.6879], ["O", 0.723, 0.9199, 0.9596], ["O", 0.965, 0.6501, 0.6813], ["Al", 0.5095, 0.346, 0.6604], ["O", 0.1033, 0.9344, 0.9088], ["O", 0.39, 0.364, 0.6874], ["O", 0.7689, 0.3567, 0.8676], ["O", 0.8719, 0.1595, 0.8614], ["O", 0.2957, 0.5111, 0.7419], ["Ta", 0.3294, 0.6104, 0.7776], ["Ta", 0.1116, 0.4498, 0.7294], ["O", 0.4221, 0.0348, 0.9061], ["Al", 0.1528, 0.0106, 0.8759], ["O", 0.422, 0.3089, 0.7531], ["Ta", 0.2932, 0.9938, 0.8098], ["O", 0.1971, 0.1474, 0.7242], ["O", 0.5182, 0.2981, 0.9226], ["Al", 0.8288, 0.2514, 0.8853], ["Al", 0.88, 0.0601, 0.9472], ["O", 0.4685, 0.9693, 0.6414], ["O", 0.4518, 0.9846, 0.7965], ["Ta", 0.6581, 0.6628, 0.8826], ["O", 0.453, 0.2223, 0.8104], ["O", 0.3695, 0.8686, 0.6875], ["Ta", 0.3464, 0.3755, 0.8654], ["Ta", 0.3279, 0.2899, 0.7879], ["O", 0.2175, 0.0769, 0.7883], ["Ta", 0.3263, 0.482, 0.6669], ["O", 0.1733, 0.4446, 0.6913], ["Ta", 0.8175, 0.4947, 0.6607], ["O", 0.1988, 0.3641, 0.6395], ["O", 0.9064, 0.2766, 0.7959], ["O", 0.5533, 0.102, 0.8514], ["O", 0.6688, 0.9221, 0.826], ["O", 0.2646, 0.1862, 0.8863], ["O", 0.4827, 0.4757, 0.6411], ["O", 0.2116, 0.532, 0.9209], ["O", 0.5237, 0.6869, 0.9094], ["O", 0.5084, 0.5645, 0.8579], ["Al", 0.4121, 0.9717, 0.8716], ["O", 0.2951, 0.6634, 0.8158], ["O", 0.9986, 0.0031, 0.961], ["O", 0.9867, 0.1883, 0.92], ["O", 0.7297, 0.0514, 0.7692], ["O", 0.7452, 0.3894, 0.812], ["O", 0.9634, 0.4052, 0.9008], ["O", 0.8092, 0.6301, 0.8636], ["O", 0.6753, 0.5673, 0.9129], ["O", 0.6632, 0.4188, 0.6851], ["O", 0.9292, 0.4419, 0.6398], ["O", 0.423, 0.1472, 0.696], ["O", 0.5126, 0.347, 0.8623], ["O", 0.8418, 0.6561, 0.6378], ["Ta", 0.6, 0.2808, 0.8393], ["Ta", 0.9213, 0.5586, 0.8768], ["O", 0.9686, 0.2741, 0.7389], ["O", 0.1533, 0.9559, 0.6851], ["O", 0.003, 0.5038, 0.961], ["O", 0.0718, 0.8493, 0.7381], ["O", 0.8821, 0.8451, 0.6897], ["Ta", 0.3383, 0.0045, 0.669], ["Al", 0.1217, 0.9657, 0.9442], ["Al", 0.3394, 0.2401, 0.9213], ["O", 0.3866, 0.4845, 0.7926], ["O", 0.2424, 0.4783, 0.8652], ["O", 0.6683, 0.9531, 0.6877], ["O", 0.0202, 0.5142, 0.837], ["O", 0.2693, 0.9793, 0.8522], ["O", 0.6689, 0.3306, 0.9607], ["Ta", 0.9336, 0.454, 0.8013], ["O", 0.5069, 0.0323, 0.9628], ["O", 0.5032, 0.4944, 0.9598], ["O", 0.2756, 0.2876, 0.8316], ["O", 0.3519, 0.3996, 0.9113], ["Ta", 0.9945, 0.8143, 0.663], ["Ta", 0.5898, 0.9313, 0.7921], ["Ta", 0.2348, 0.6363, 0.8537], ["O", 0.9338, 0.5935, 0.7769], ["O", 0.056, 0.5825, 0.7259], ["O", 0.1905, 0.3769, 0.9614], ["O", 0.3593, 0.6568, 0.6413]]}, "definitions": "The barrier for holes is the channel's valence edge less the insulator's, and that for electrons is the insulator's conduction edge less the channel's. By our own rule, the glass's valence edge passes over one filled level for every 20 anions, which in oxides usually puts it 0.2 to 0.7 eV under the highest, and with nitrogen can put it further. Its conduction edge passes over up to as many empty levels that are spread over fewer than ten atoms.", "run_times": ["r²SCAN and HSE06 on the channel's crystal (4 atoms): 11 s on 16 vCPUs (Intel Xeon).", "melt, quench and vibrations of the glass with PET-MAD, 6 runs (96 atoms): 1,826 to 2,094 s each on 4 vCPUs (AMD EPYC).", "r²SCAN relaxation of the glass in the DFT code, 6 runs (96 atoms): 164 to 780 s each on 16 vCPUs (AMD EPYC).", "levels of the glass in the DFT code, once with HSE06 and twice with dielectric-dependent PBE0, 6 runs (96 atoms): 174 to 640 s each on 16 vCPUs (AMD EPYC, Intel Xeon).", "melt and quench of the insulator on the channel with PET-MAD, 10 runs (286 atoms): 1,157 to 2,018 s each on 16 vCPUs (AMD EPYC).", "r²SCAN relaxation of the stack in the DFT code, 10 runs (376 atoms): 320 to 786 s each on 16 vCPUs (AMD EPYC, Intel Xeon)."]}